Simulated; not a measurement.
{"formula": "V6O11", "space_group": "P-1", "property": "electronic permittivity and Born charges", "method": {"name": "HSE06 perturbation theory, with the ions held, on the structure from r²SCAN+U (U = 1 eV on V), in its magnetic order", "program": "dft", "known_error": "In our tests of HSE06 on 15 magnetic insulators, beside four in which it gave no value or didn't finish, the electronic permittivity was typically 6% from the measured one, and no crystal's mean error was much over 10%, except in two compounds of Eu, whose values were 20 and 51% too high."}, "notes": ["The indices and the reflectance, at normal incidence, hold well below the gap and above the vibrations, and the polarisability is by Clausius and Mossotti's relation. A single permittivity is a mean over directions, and the single index and the reflectance follow from the mean electronic permittivity. The principal indices are listed lowest first, and the birefringence is their spread.", "Tensors have x along a and y in the plane of a and b, and a Born tensor is that of the atom at its site's listed position, with a row for each direction of the field. An element's sites are numbered in the structure's order.", "The structure's stability wasn't tested in HSE06.", "The remaining notes are on the crystal's structure and ground state.", "In our tests on oxides, the gap in r²SCAN with a U missed measured ones by 0.5 eV on average, and was about as often too wide as too narrow.", "r²SCAN+U can choose the wrong magnetic order, or give one to a crystal that really has none."], "caution": "Some of these results are doubtful; see the notes after them.", "values": {"electronic_permittivity": 6.82, "refractive_index": 2.61, "principal_refractive_indices": [2.473, 2.579, 2.775], "birefringence": 0.303, "reflectance_below_the_gap": 0.199, "electronic_polarisability_Å3_per_formula_unit": 27.1, "electronic_permittivity_tensor": [[7.24, -0.43, 0.49], [-0.43, 6.3, -0.06], [0.49, -0.06, 6.92]], "born_charges_e": [{"site": "V1", "mean": 4.64, "tensor": [[5.16, -0.03, 0.64], [-0.64, 4.27, 0.23], [0.84, -0.13, 4.49]]}, {"site": "V2", "mean": 4.91, "tensor": [[5.58, -0.7, -0.24], [-0.14, 4.63, -0.12], [-0.18, 0.42, 4.53]]}, {"site": "V3", "mean": 4.04, "tensor": [[4.99, 0.63, -0.21], [0.38, 4.58, -0.91], [0.5, -0.87, 2.54]]}, {"site": "V4", "mean": 5.49, "tensor": [[5.76, -1.6, 0.35], [-1.1, 4.75, 0.77], [0.72, -0.22, 5.95]]}, {"site": "V5", "mean": 3.74, "tensor": [[4.3, 0.34, -0.2], [0.19, 3.47, -0.63], [-0.64, -0.26, 3.43]]}, {"site": "V6", "mean": 4.68, "tensor": [[4.94, -1.07, 0.34], [-0.91, 4.53, -0.18], [-0.25, 0.31, 4.58]]}, {"site": "O1", "mean": -2.66, "tensor": [[-2.5, -0.4, 0.39], [-0.4, -3.23, 0.4], [0.46, 0.76, -2.27]]}, {"site": "O2", "mean": -2.65, "tensor": [[-2.9, 1.19, -0.67], [0.86, -1.6, -0.25], [-0.22, -0.42, -3.45]]}, {"site": "O3", "mean": -2.68, "tensor": [[-3.18, -0.41, 1.13], [-0.46, -3.35, -0.07], [0.55, 0.32, -1.5]]}, {"site": "O4", "mean": -2.24, "tensor": [[-2.65, 0.83, -1.2], [1.11, -1.63, 0.59], [-0.97, 0.2, -2.43]]}, {"site": "O5", "mean": -2.59, "tensor": [[-2.66, -0.51, 0.38], [-0.41, -2.6, -0.58], [-0.1, -0.84, -2.5]]}, {"site": "O6", "mean": -2.36, "tensor": [[-1.74, -0.47, -0.35], [-0.27, -3.16, -0.04], [-0.44, -0.48, -2.17]]}, {"site": "O7", "mean": -2.16, "tensor": [[-2.39, 0.66, -1.4], [0.71, -1.32, 0.41], [-1.44, 0.41, -2.77]]}, {"site": "O8", "mean": -2.51, "tensor": [[-2.91, -0.47, 0.95], [-0.61, -3.15, 0.03], [0.49, -0.14, -1.45]]}, {"site": "O9", "mean": -2.57, "tensor": [[-2.84, 1.06, -1.08], [0.92, -1.72, 0.03], [-1.15, 0.26, -3.14]]}, {"site": "O10", "mean": -2.45, "tensor": [[-2.61, -0.52, 0.98], [-0.41, -2.95, 0.01], [1.11, 0.45, -1.79]]}, {"site": "O11", "mean": -2.65, "tensor": [[-4.36, 1.45, 0.18], [1.18, -1.53, 0.33], [0.71, 0.23, -2.06]]}]}, "structure": {"cell": {"a": 5.477, "b": 6.959, "c": 9.631, "alpha": 89.21, "beta": 80.3, "gamma": 72.09}, "sites": [["V", "2i", 0.1772, 0.2991, 0.0697], ["V", "2i", 0.192, 0.7963, 0.0646], ["V", "2i", 0.241, 0.3538, 0.4125], ["V", "2i", 0.2378, 0.8563, 0.4219], ["V", "2i", 0.2902, 0.9394, 0.7634], ["V", "2i", 0.2996, 0.4245, 0.7482], ["O", "2i", 0.009, 0.5945, 0.1093], ["O", "2i", 0.0617, 0.9168, 0.2453], ["O", "2i", 0.0944, 0.1407, 0.471], ["O", "2i", 0.1246, 0.482, 0.6095], ["O", "2i", 0.184, 0.6994, 0.8568], ["O", "2i", 0.205, 0.0471, 0.9715], ["O", "2i", 0.3369, 0.2385, 0.2101], ["O", "2i", 0.366, 0.5771, 0.3457], ["O", "2i", 0.4053, 0.8041, 0.5721], ["O", "2i", 0.4426, 0.1433, 0.705], ["O", "2i", 0.4812, 0.3209, 0.9349]], "relaxed_in": "r²SCAN+U (U = 1 eV on V)", "starting_structure": "a calculated one from the Materials Project"}, "ground_state": {"method": "r²SCAN+U", "program": "dft", "energy_above_hull_meV_per_atom": 0, "magnetic_order": "ferromagnetic"}, "notes_on_the_results": {"notes": ["Where the gap without exact exchange is narrow or closed, as it is here, HSE06's electronic permittivity can be far off.", "The remaining notes are on the crystal's structure and ground state.", "Learned potentials relaxed some other structures of this formula and put them higher, and DFT didn't calculate them, so one may still be lower."]}, "run_times": {"this_property": ["HSE06 single point (34 atoms, 30 k-points, spin-polarised): 25 min on 16 vCPUs (AMD EPYC).", "HSE06 DFPT permittivity and Born charges with their ground state (34 atoms, 30 k-points, spin-polarised): 2.9 h on 32 vCPUs (AMD EPYC).", "Together these used 99 vCPU-hours."]}}